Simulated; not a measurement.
{"formula": "LiV(PO4)F", "space_group": "P-1", "property": "band gap", "method": {"name": "HSE06, without phonons or spin–orbit coupling", "program": "dft", "known_error": "In our tests on seven magnetic oxides of Ti or V, HSE06's gap was 0.9 to 2.2 eV wider than the measured one."}, "notes": ["Whether the gap is direct is judged in the zone of the magnetic cell, which is twice as large as the crystal's primitive cell and folds its bands.", "Excitations within a partly filled d shell can absorb light far below this gap.", "The remaining notes are on the crystal's structure and ground state.", "A crystal with this formula and space group has been made, but this one began from another, predicted structure, and needn't have the same arrangement of atoms.", "r²SCAN+U can choose the wrong magnetic order, or give one to a crystal that really has none."], "values": {"band_gap_eV": 3.37, "gap_type": "indirect", "least_direct_gap_eV": 3.4, "sizes_of_the_largest_moments_within_atomic_spheres_μB": {"V": 1.57}}, "structure": {"cell": {"a": 5.159, "b": 5.333, "c": 7.315, "alpha": 108, "beta": 107.87, "gamma": 98.78}, "sites": [["Li", "2i", 0.2827, 0.6332, 0.2965], ["V", "1a", 0, 0, 0], ["V", "1b", 0, 0, 0.5], ["P", "2i", 0.3199, 0.6505, 0.7468], ["O", "2i", 0.0946, 0.6672, 0.8441], ["O", "2i", 0.2711, 0.7921, 0.5891], ["O", "2i", 0.3064, 0.3484, 0.6327], ["O", "2i", 0.3809, 0.2278, 0.0866], ["F", "2i", 0.1124, 0.9077, 0.2541]], "relaxed_in": "r²SCAN+U (U = 1 eV on V)", "starting_structure": "a calculated one from the Open Quantum Materials Database"}, "ground_state": {"method": "r²SCAN+U", "program": "dft", "energy_above_hull_meV_per_atom": 0, "band_gap_eV": 1.73, "magnetic_order": "antiferromagnetic"}, "run_times": {"this_property": ["HSE06 single point with band energies (32 atoms, 3×3×3 k-mesh, bands at 9 k-points, spin-polarised): 4.2 min on 16 vCPUs (Intel Xeon)."]}}